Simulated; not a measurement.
{"step": "SiFCH3* → SiCH3* + F*", "face": "NiSi(010)", "about": "Part of a network of reactions for the thermal atomic layer deposition of NiSi on itself. The slab was cut from the crystal at rev-vdW-DF2's lattice (a = 5.156, b = 3.364, c = 5.600 Å), and is 6.7 Å thick, with its lowest 40% of atoms held and Ni and Si outermost. In rev-vdW-DF2 its surface energy is 16% above that of the lowest face that was tried, (111), at chemical potentials midway between those of the film's equilibria with its two neighbouring solids. In rev-vdW-DF2's tests of this slab with Cl, CO and an adatom, a finer k-mesh than the energies' moved an energy of adsorption by up to 0.01 eV (0.9%), a wider cell (where the site was the same) by 0.05 eV (3.9%), and more held layers by 0.03 eV (2.3%), where the percentages are of those energies' mean size. Large adsorbates in the wide cell also shift the top atoms sideways, by up to 0.5 Å, which those tests don't cover. ", "method": "Plane-wave PAW DFT in our DFT code. rev-vdW-DF2 made the structures and vibrations, from starts that learned potentials proposed, and r²SCAN+rVV10, optB88-vdW and RPBE are single points on those structures. optB88-vdW is close kin to rev-vdW-DF2, so their agreement shows little, and RPBE has no dispersion, so it binds large fragments too weakly. A star marks what is adsorbed. Each fragment is alone in its cell on a clean face, where a film that grows is crowded and rough. Energies are electronic, with no zero-point energy unless they say so. The slab is Ni40Si40, with its lowest 32 atoms held, in a cell of 1.16 nm² by 22.5 Å, with a dipole correction. Its k-mesh is 2×2 shifted for structures and 3×3 shifted for energies, which are extrapolated from a Gaussian smearing of 0.2 eV. Each energy had a search for lower electronic states. rev-vdW-DF2's also tested for a magnet, and the other methods have spin only where it found one. Wavenumbers are with the slab held still, so by the reduced mass the stretch of a bond to one of its atoms is too low, by up to about half where that atom is much the lighter. Reactants and products are each at their lowest found, and apart, from runs that aren't among those timed here. Atoms count as bonded within 1.22 times the sum of their covalent radii plus 0.1 Å, and hollows of different stacking aren't told apart.", "search": "The learned potential PET-MAD began 18 scans and 40 guesses with the bonds half made, and refined the lowest, which it also tried at 24 other places. Another learned potential climbed from 32 copies of the lowest tops. DFT tried 3 of the lowest paths, and a lower one may exist. Moves between sites and conformers are taken to be faster than the step. One calculator jumped between all these structures, which is the likely cause of any warning on its trajectory's energy.", "known_errors": ["Against 15 barriers of small molecules on Ru, Rh, Ir and NiAl, derived from measurements (three are those of functionals that match molecular beams, one of them RPBE), the mean absolute error was 0.41 eV (46% of the mean size) in rev-vdW-DF2, 0.50 (55%) in r²SCAN+rVV10, 0.35 (39%) in optB88-vdW and 0.16 (18%) in RPBE. On average rev-vdW-DF2 put the 7 from the gas 0.56 eV (77%) too low, the 5 splittings on the surface 0.29 eV (31%) too low and the 3 recombinations 0.28 eV (22%) too high. In rev-vdW-DF2, 29 differences between them of over 0.2 eV (0.87 on average) were 58% off, and 86% had the right sign. So rev-vdW-DF2 missed our pass mark (0.2 eV and 25%, with differences under 50% off and 85% right in sign). RPBE met it. Trends between faces are barely tested. No measured case had a halogen, a precursor or a large ligand, or was on Mo or a silicide.", "A random 162 steps were searched again on PET-MAD alone, about three times as hard and from another seed. In rev-vdW-DF2 its top was over 0.1 eV lower (about 14% of a typical barrier) in 24, and that much higher in 11. Only 10 of the lower ones were converged saddles that lead to the products, and those were at most 0.5 eV lower.", "As a test of the program alone, VASP made r²SCAN+rVV10 single points on the same structures for 1099 steps of smaller fragments without spin. Its barriers differed from our DFT code's by a mean 0.004 eV (0.6% of their mean size), and by at most 0.03."], "outcome": "The top is a saddle that was converged on DFT's forces, with a negative curvature along its mode. DFT relaxations from its two sides gave the structures before and after it. Those could stop at 0.05 eV/Å, so either may be a shelf and no true minimum.", "top_above_the_reactants_eV": {"rev-vdW-DF2": 0.22, "r²SCAN+rVV10": 0.28, "optB88-vdW": 0.26, "RPBE": 0.28, "range": "0.06 eV, 23% of their mean size (0.06 eV without RPBE)"}, "reaction_energy_eV": {"rev-vdW-DF2": -0.38, "r²SCAN+rVV10": -0.41, "optB88-vdW": -0.31, "RPBE": -0.37, "range": "0.10 eV, 27% of their mean size (0.10 eV without RPBE)", "signs": "agree"}, "rates": {"about": "By transition-state theory, at kT/h over the highest in free energy of the top and the two sides, with no tunnelling, diffusion or count of equivalent paths. Where two fragments meet, a constant is per site, and is to be multiplied by both coverages. The adsorbate's atoms vibrate harmonically on a rigid slab, with imaginary modes and those under 50 cm⁻¹ raised to that, which understates the entropy of what is loosely bound.", "°C": [200, 300, 400], "forward": {"rev-vdW-DF2_zero_point_change_to_the_top_eV": -0.01, "rev-vdW-DF2_prefactor_over_the_top_at_300_°C_per_s": "1.7e+12", "log10_rate_constant_per_s": {"rev-vdW-DF2": [10.0, 10.4, 10.7], "r²SCAN+rVV10": [9.3, 9.8, 10.2], "optB88-vdW": [9.6, 10.1, 10.4], "RPBE": [9.4, 9.9, 10.2], "range": [0.7, 0.6, 0.5], "range_without_RPBE": [0.7, 0.6, 0.5]}}, "backward": {"rev-vdW-DF2_zero_point_change_to_the_top_eV": 0.01, "rev-vdW-DF2_prefactor_over_the_top_at_300_°C_per_s": "1.5e+12", "log10_rate_constant_per_s": {"rev-vdW-DF2": [5.7, 6.8, 7.6], "r²SCAN+rVV10": [4.7, 6.0, 6.9], "optB88-vdW": [6.0, 7.1, 7.8], "RPBE": [5.1, 6.4, 7.2], "range": [1.3, 1.1, 0.9], "range_without_RPBE": [1.3, 1.1, 0.9]}}}, "in_rev-vdW-DF2": {"apart": {"SiFCH3*": "Si to 2 Si", "SiCH3*": "Si to 2 Ni and 2 Si", "F*": "F to 1 Si"}, "along_the_path": {"before": {"eV_against_the_top_on_the_structures_mesh": -0.02, "parting_Si5–F6_Å": 1.66, "bonded": "Si to 1 Ni and 2 Si"}, "top": {"eV_against_the_top_on_the_structures_mesh": 0.0, "parting_Si5–F6_Å": 1.72, "bonded": "Si to 1 Ni and 2 Si"}, "after": {"eV_against_the_top_on_the_structures_mesh": -0.66, "parting_Si5–F6_Å": 3.31, "bonded": "Si to 2 Ni and 2 Si; F to 1 Si"}}, "at_the_top": {"bonds_to_the_slab_Å": {"Si5–Ni(s)": [2.29], "Si5–Si(s)": [2.37, 2.71]}, "own_bonds_Å": {"C1–H2": 1.1, "C1–H3": 1.1, "C1–H4": 1.1, "C1–Si5": 1.88, "Si5–F6": 1.72}, "bader_charge_e": 0.05, "bader_charges_e": {"C1": -0.71, "H2": 0.03, "H3": 0.03, "H4": 0.03, "Si5": 1.54, "F6": -0.87}, "work_function_eV": {"clean": 5.01, "with_it": 4.75}, "d_band_centre_of_the_bonded_atoms_when_clean_eV": -1.77, "largest_move_of_a_slab_atom_Å": 0.19, "wavenumbers_cm-1": "61i 97 112 131 157 172 284 305 598 691 731 767 1214 1388 1396 2939 3018 3040", "structure_Å": "C1 0.00 0.00 3.23; H2 0.29 1.06 3.14; H3 -0.92 -0.08 3.82; H4 0.80 -0.55 3.75; Si5 -0.28 -0.76 1.54; F6 -0.83 -2.33 1.95; Si(s) 0.12 -2.88 -0.10; Si(s) -2.03 -0.10 0.09; Ni(s) 1.40 -1.06 0.00"}}, "run_times": ["a search for a fragment's poses with the learned potential PET-MAD (86 atoms): 497 s on 16 vCPUs (AMD EPYC).", "a search for a step's saddles with the learned potential PET-MAD (86 atoms): 864 s on 16 vCPUs (AMD EPYC).", "rev-vdW-DF2 search for a saddle and its ends in our DFT code, with the learned potential PET-MAD choosing the steps (86 atoms): 741 s on 16 vCPUs (AMD EPYC).", "rev-vdW-DF2 relaxation of a slab in our DFT code (80 atoms): 40 s on 16 vCPUs (Intel Xeon).", "rev-vdW-DF2 single point on a slab in our DFT code, with a search for lower electronic states, 3 runs (80 to 86 atoms): 25 to 288 s each on 16 vCPUs (AMD EPYC, Intel Xeon).", "r²SCAN+rVV10 single point on a slab in our DFT code, with a search for lower electronic states, 2 runs (80 to 86 atoms): 243 to 291 s each on 16 vCPUs (Intel Xeon).", "optB88-vdW single point on a slab in our DFT code, with a search for lower electronic states, 2 runs (80 to 86 atoms): 48 to 63 s each on 16 vCPUs (Intel Xeon).", "RPBE single point on a slab in our DFT code, with a search for lower electronic states, 2 runs (80 to 86 atoms): 28 to 44 s each on 16 vCPUs (AMD EPYC).", "searches for saddles and their ends with a learned potential, and not DFT (86 atoms): 26 s on one shared H100.", "rev-vdW-DF2 force constants of an adsorbate by finite differences in our DFT code (86 atoms): 511 s on 16 vCPUs (AMD EPYC)."]}